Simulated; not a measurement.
{"property": "adsorption energy", "adsorbate": "GaEt3", "adsorbate_name": "triethylgallium", "adsorbate_formula": "C6H15Ga", "surface": "Ir(111), with a quarter layer of O in fcc hollows (2×2)", "series": ["Adsorption of compounds of Ga on Ir(111), with a quarter layer of O in fcc hollows (2×2), changing the ligands", "Adsorption of GaEt3 on metals with adsorbed O, changing the metal, with its usual cover of O"], "definition": "The energy of the slab with one adsorbate, less those of the relaxed clean slab and the free adsorbate, so that a negative one means binding. It has no zero-point, thermal or spin–orbit term.", "method": "Plane-wave PAW DFT, with a dipole correction and Gaussian smearing of 0.2 eV, extrapolated to none. r²SCAN+rVV10 relaxed the slabs at a cutoff of 570 eV with a shifted 2×2 mesh, and their energies are single points with a shifted 3×3 mesh. rev-vdW-DF2 and vdW-DF2 each relaxed the lowest structure and its references again, with no search of its own (so a looser form may be lower in it) and with the slab scaled to its own lattice, at 510 eV (570 for vdW-DF2). The free adsorbate is in a box, at Γ with 0.01 eV of smearing, relaxed from a conformer that the learned potential OrbMol chose. The DFT code's cutoffs are the middle of a smooth edge, and its single points have its search for lower electronic states. The slab's runs have no spin.", "slab": "The slab was cut from the bulk crystal, with 4 atomic layers. The lowest 2 are held at the bulk's places. Its cell has 64 Ir and 4 O, and one adsorbate on one side, which is 0.98 per nm².", "search": "The learned potential PET-MAD with D3 and another learned potential proposed poses from 240 starts and 48 further moves. DFT took a few steps in 13 trials, and went on to relax 4. The search was for the whole molecule, and didn't look for its reactions, whose products may lie much lower. Starts were put in contact, so a barrier may lie between the gas and a structure here.", "known_errors": "This sort of face wasn't checked against measurements. On others r²SCAN+rVV10 mostly bound small adsorbates too strongly, with mean errors of 23% for atoms, radicals and CO on bare metals, 31% for other molecules there and 41% on bare conducting compounds. Against the RPA on its own structures, on Cu, Ru, Mo and TiN, r²SCAN+rVV10 bound molecules more strongly by 0.42 eV on average (44%, in 38 cases), and atoms and radicals by 0.45 eV (12%, in 17). rev-vdW-DF2 did so by 21% and 13%. In 70 random cases, two searches that were at least as thorough as this one differed by over 0.05 eV in five (by up to 1.2 eV, or about 50%), and in a sixth only one of them found a minimum with the molecule whole. So a lower structure is missed in a few per cent or more. In 25 cases, 1.3 to 2 times the area moved the energy by 0.02 eV on average (1%), and 0.19 at most. On ten metallic faces two more held layers moved CO's and O's energies by 0.06 eV on average (2%), and by 0.13 at most. ", "adsorption_energy_eV": {"r²SCAN+rVV10": -1.89, "rev-vdW-DF2": -1.5, "vdW-DF2": -1.11}, "agreement": "The 3 functionals agree on the sign. They span 0.78 eV, or 41% of r²SCAN+rVV10's value.", "lower_product_from_another_start": {"about": "So in r²SCAN+rVV10 the whole adsorbate is at best metastable. The barrier to this wasn't calculated and may be high, and other products may lie lower.", "binding": "It is split into C2H5Ga (bonded to the surface's Ir and O), C2H5 (bonded to the surface's O) and C2H5 (bonded to the surface's Ir). Within the adsorbate 2 Ga–C bonds opened. Within the slab 2 Ir–O bonds opened.", "energy_from_the_same_zero_eV": {"r²SCAN+rVV10": -3.93, "rev-vdW-DF2": -3.53, "vdW-DF2": -2.64}}, "log10_of_the_desorption_rate_per_s": {"about": "Only an estimate, which takes the binding energy for the barrier. Its prefactor of 1e16 per second is assumed, and could be off by two or three powers of ten. Each 0.1 eV of error in the energy is about another, and r²SCAN+rVV10 mostly binds too strongly, so the true rate is probably higher, and may lie outside the range. A reaction may come first.", "150 °C": {"r²SCAN+rVV10": -7, "range_over_the_functionals": [-7, 3]}, "300 °C": {"r²SCAN+rVV10": -1, "range_over_the_functionals": [-1, 6]}}, "in_r²SCAN+rVV10": {"geometry": {"about": "A bond here is a distance within 0.4 Å of the sum of two covalent radii, or 0.3 Å with H.", "binding": "Its Ga is bonded to 1 O of the surface; 3 of its H are each bonded to 1 Ir of the surface.", "bonds_to_the_surface": {"adsorbate Ga (which had bonds to 3 C) to surface O (which had bonds to 3 Ir)": {"ang": [2.05], "bond_index_ICOBI": [0.39]}, "adsorbate H (which had bonds to 1 C) to surface Ir": {"ang": [2.0, 2.0, 2.0], "bond_index_ICOBI": [0.08, 0.08, 0.08]}}, "height_of_its_lowest_C_over_the_outermost_O_ang": 1.82, "its_most_changed_bonds_free_and_adsorbed_ang": {"C–H": [[1.092, 1.139], [1.092, 1.139], [1.092, 1.139], [1.094, 1.093]], "Ga–C": [[1.971, 1.999], [1.971, 1.999], [1.971, 1.999]], "C–C": [[1.528, 1.514], [1.528, 1.514], [1.528, 1.515]]}, "angles_free_and_adsorbed_deg": {"at its bonded Ga": [[119.9, 120.0, 120.0], [118.1, 118.1, 118.2]]}, "largest_move_in_the_slab_but_for_H_ang": {"Ir": 0.03}, "shortest_distance_to_its_periodic_images_ang": 4.01}, "parts_of_the_energy_eV": {"straining_the_slab": 0.08, "straining_the_adsorbate": 0.33, "between_its_periodic_images_without_the_slab": -0.02, "joining_the_two_in_those_shapes": -2.28}, "rVV10's_term_within_the_whole_eV": -0.9, "bader_charges_e": {"net_on_the_adsorbate's_atoms": 0.27, "at_its_closest_bonds_before_and_after": {"adsorbate Ga (which had bonds to 3 C)": [1.26, 1.37], "surface O (which had bonds to 3 Ir)": [-0.83, -0.99], "adsorbate H (which had bonds to 1 C)": [-0.03, -0.07], "surface Ir": [-0.06, -0.03]}}, "dipole_of_the_free_adsorbate_debye": 0.01, "work_function_clean_and_covered_eV": [5.76, 4.89], "d_band_centre_of_the_clean_site_from_the_fermi_level_eV": {"Ir": -2.27}, "other_relaxed_structures": [{"binding": "Its Ga is bonded to 1 O of the surface; 2 of its H are each bonded to 1 Ir of the surface.", "closest_bonds": ["adsorbate Ga (which had bonds to 3 C) to surface O (which had bonds to 3 Ir), 2.06 Å", "adsorbate H (which had bonds to 1 C) to surface Ir, 1.94 Å"], "energy_from_the_same_zero_eV": -1.74}, {"binding": "Its Ga is bonded to 2 Ir of the surface; 3 of its H are each bonded to 1 Ir of the surface.", "closest_bonds": ["adsorbate Ga (which had bonds to 3 C) to surface Ir (which had 1 O among its neighbours), 2.80 Å", "adsorbate H (which had bonds to 1 C) to surface Ir, 1.94 Å"], "energy_from_the_same_zero_eV": -1.63}], "structure": {"about": "In Å, from the slab's nearest atom, with z along the outward normal.", "cell_ang": [[10.844, 0.0, 0.0], [-5.422, 9.391, 0.0], [0.0, 0.0, 29.0]], "adsorbate": ["Ga -2.70 1.56 3.32", "C -0.03 0.22 3.08", "C -0.72 1.46 3.60", "H 1.06 0.26 3.12", "H -0.38 -0.71 3.55", "H -0.28 0.05 1.98", "H -0.26 2.36 3.17", "H -0.56 1.52 4.68", "C -5.20 -0.07 3.08", "C -3.78 -0.10 3.60", "H -5.21 0.23 1.98", "H -5.72 -1.03 3.12", "H -5.82 0.70 3.55", "H -3.80 -0.27 4.68", "H -3.24 -0.95 3.17", "C -2.87 4.54 3.08", "C -3.60 3.32 3.60", "H -1.89 4.70 3.55", "H -2.61 4.41 1.98", "H -3.44 5.47 3.13", "H -4.61 3.28 3.17", "H -3.73 3.43 4.69"], "nearest_atoms_of_the_slab": ["Ir 0.00 0.00 0.00", "Ir -5.41 0.00 0.00", "Ir -2.70 4.68 0.00", "O -2.70 1.56 1.27", "O 2.72 1.56 1.26", "O -5.42 -3.13 1.26", "O -5.41 6.26 1.26", "Ir -4.13 2.38 0.01", "Ir -1.28 2.38 0.01", "Ir -2.70 -0.08 0.01", "Ir -6.72 2.38 0.04", "Ir -1.40 -2.33 0.04", "Ir 0.02 4.63 0.04", "Ir 1.32 2.38 0.04", "Ir -5.42 4.63 0.04", "Ir -4.01 -2.33 0.04", "Ir 1.42 -2.32 0.04", "Ir -1.41 7.07 0.04", "Ir 2.72 -0.07 0.04"]}}, "as_the_other_functionals_relaxed_it": {"rev-vdW-DF2": {"lattice_longer_by_percent": 0.6, "binding": "Its Ga is bonded to 1 O of the surface.", "bond_from_its_Ga_to_O_ang": 2.1}, "vdW-DF2": {"lattice_longer_by_percent": 4.0, "binding": "Its Ga is near enough to the surface's O for a long or partial bond.", "distance_from_its_Ga_to_O_ang": 2.3}}, "orbital_levels_from_the_vacuum_eV": {"about": "An empty level within 1.2 eV of the vacuum is left out.", "r²SCAN+rVV10": {"free_adsorbate": {"highest_filled": -5.84}}}, "runs_below": "They are those on the slab with its adsorbate, and any that ran out of memory. The references' had like inputs, and are left out with their warnings. The first steps were stopped after six on purpose, which the DFT code can call a failure.", "run_times": ["relaxations with a learned potential, and not DFT (90 atoms): 26 s on one shared H100.", "search for poses with the learned potential PET-MAD-S 1.6.0 and D3 (90 atoms): 1,543 s on 16 vCPUs (Intel Xeon).", "r²SCAN+rVV10 first steps from several poses in the DFT code, 4 runs (90 atoms): 972 to 1,550 s each on 8 vCPUs (AMD EPYC, Intel Xeon).", "r²SCAN+rVV10 relaxation, 4 runs (90 atoms): 91 to 750 s each on 8 vCPUs (AMD EPYC).", "r²SCAN+rVV10 single point, 4 runs (90 atoms): 450 to 1,664 s each on 8 vCPUs (AMD EPYC, Intel Xeon).", "rev-vdW-DF2 relaxation, 2 runs (90 atoms): 357 to 424 s each on 8 vCPUs (AMD EPYC, Intel Xeon).", "rev-vdW-DF2 single point, 2 runs (90 atoms): 158 to 188 s each on 8 vCPUs (AMD EPYC, Intel Xeon).", "vdW-DF2 relaxation, 2 runs (90 atoms): 547 to 911 s each on 8 vCPUs (AMD EPYC).", "vdW-DF2 single point, 2 runs (90 atoms): 228 to 342 s each on 16 vCPUs (Intel Xeon)."]}